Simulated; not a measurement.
{"formula": "MgW2Ir3", "space_group": "P4/mmm", "property": "electric field gradients and quadrupole couplings", "method": {"name": "r²SCAN", "program": "dft", "known_error": "These runs use's own PAW data, which differ from the ground state's."}, "notes": ["The gradients are for atoms at rest. Vzz is the tensor's principal value of largest size. A coupling is the size of eQVzz/h, for the isotope's tabulated quadrupole moment Q (Stone, IAEA, INDC(NDS)-0833, 2021). A site's number counts its element's sites in the structure's order.", "Spin–orbit coupling is left out, which can move the gradients at and beside W and Ir. In our tests it moved some heavy elements' by next to nothing, and Bi's in Bi₂Se₃ by over half.", "We haven't compared a gradient at W with measurement, so the known error doesn't cover it."], "caution": "Some of these results are doubtful; see the notes after them.", "structure": {"cell": {"a": 2.824, "c": 11.242}, "sites": [["Mg", "1a", 0, 0, 0], ["W", "2g", 0, 0, 0.3279], ["Ir", "1d", 0.5, 0.5, 0.5], ["Ir", "2h", 0.5, 0.5, 0.1695]], "relaxed_in": "r²SCAN", "starting_structure": "a calculated one from the Alexandria database"}, "values": {"sites": {"Mg": {"Vzz_1e21_V_per_m2": 0.13, "asymmetry": 0.0, "isotope": "25Mg", "quadrupole_coupling_size_MHz": 0.606, "highest_NQR_line_MHz": 0.182}, "W": {"Vzz_1e21_V_per_m2": 3.99, "asymmetry": 0.0}, "Ir1": {"Vzz_1e21_V_per_m2": -5.48, "asymmetry": 0.0, "Vzz_axis": "along c", "isotope": "191Ir", "quadrupole_coupling_size_MHz": 108, "highest_NQR_line_MHz": 54.1}, "Ir2": {"Vzz_1e21_V_per_m2": 19.9, "asymmetry": 0.0, "Vzz_axis": "along c", "isotope": "191Ir", "quadrupole_coupling_size_MHz": 393, "highest_NQR_line_MHz": 197}}}, "ground_state": {"method": "r²SCAN", "program": "dft", "energy_above_hull_meV_per_atom": 18, "magnetic_order": "none"}, "notes_on_the_results": {"notes": ["By Löwdin's projections in the DFT code, Ir1's d orbitals hold 7.89 electrons, and dxy + dx²−y² − (dxz + dyz)/2 − dz² is 0.00, with z along the axis of Vzz; Ir2's d orbitals hold 8.13 electrons, and dxy + dx²−y² − (dxz + dyz)/2 − dz² is −0.05, with z along the axis of Vzz. These counts move charge from anions to cations, so they compare only between sites with like neighbours, and to about 0.03 electron. A positive imbalance makes Vzz more positive, but uneven p orbitals, which aren't counted, often outweigh it.", "The gradient at Ir1 and Ir2 is less sure than the known error says.", "At Mg and W, a coarser mesh of k-points may change the gradient by up to a quarter, or by 0.04 × 10²¹ V/m² where it is small."]}, "run_times": {"this_property": ["r²SCAN single point with electric field gradients (6 atoms, 4,410 k-points): 49 s on 4 vCPUs (Intel Xeon).", "r²SCAN single point with electric field gradients on a coarser k-mesh as a check (6 atoms, 1,936 k-points): 17 s on 4 vCPUs (Intel Xeon).", "r²SCAN single point (6 atoms, 972 k-points): 17 s on 4 vCPUs (AMD EPYC).", "Together these used 5.5 vCPU-minutes."]}}